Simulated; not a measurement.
{"material": "amorphous SiO₂/largely crystalline HfO₂ with an oxide layer of 50% La and 50% Lu", "family": "dipole layers between amorphous silica and largely crystalline hafnia", "design": {"dopant": "La", "codopant": "Lu", "share": 50}, "added_cations_1e14_per_cm2": {"La": 3.63, "Lu": 3.63}, "method": "Learned potentials made this structure. NEP89 quenched the two films, and PET-MAD relaxed them, and then, with every mass set to 25 u, melted the middle of the stack at 5000 K, held it at 3200 K for 4.5 ps, cooled it to 1400 K in 9 ps and then to 100 K, and relaxed it. r²SCAN at 500 eV (PAW, Γ point, dipole correction) then relaxed it for up to 12 steps, towards 0.12 eV/Å. Atoms tagged 0 stayed where the potentials put them, and those tagged 2 moved as one body. The undoped stacks' and crystalline oxides' values were calculated beforehand in the DFT code, with the same PAW files. A threshold shift is the vacuum step of a blank, which is the same stack with a layer of HfO₂, less this stack's.", "check_against_measurements": "This method missed its check: for six elements, differences between mean shifts were 0.32 V off, where 0.25 was allowed and predicting no change gives 0.44. That supports a large change's direction, and not its size. The other quantities are unchecked. No measured shift was compared for Lu.", "limits": "There is no silicon channel, gate metal or fixed charge, and the layer was put at the interface by hand. The potentials have no explicit long-range electrostatics. PET-MAD's energies favour large dipoles more than r²SCAN's do, so it probably exaggerates differences between layers. The slab's free faces can set its gap. The melt's height is fixed by an assumed volume for each oxide, which the added thickness mostly repeats.", "note": "This is one small glass. Its step scatters from glass to glass by 0.6 to 1.2 V, depending on the layer, so only the mean of many is a prediction. A state's shares are as the DFT code divides it among the atoms, and another division would give other shares.", "zero_of_the_shifts": "The blank only adds HfO₂ to HfO₂, which should shift nothing, yet its vacuum step lies 0.26 ± 0.05 V from that of the stack with no layer, for an unknown cause. So the zero of these shifts is unsure by about that much, and those from the blank were mostly more negative than the measured ones.", "threshold_shift_of_all_cells_V": {"mean": -0.413, "standard_error": 0.068, "cells": 128, "mean_from_the_stack_with_no_layer": -0.148}, "r2SCAN": {"vacuum_step_hafnia_less_silica_eV": -0.54, "slab_gap_eV": 3.332, "highest_filled_state_shares": {"O": 0.95, "Si": 0.0, "Hf": 0.05, "Lu": 0.0, "La": 0.0}, "lowest_empty_state_shares": {"O": 0.05, "Si": 0.01, "Hf": 0.0, "Lu": 0.0, "La": 0.95}, "threshold_shift_V": -0.98, "largest_force_left_eV_per_angstrom": 0.078, "dopants": {"La": {"effective_coordination_number": 5.32, "oxygen_bond_angstrom": 2.456, "share_of_its_oxygens_on_Si": 0.67, "share_of_its_oxygens_on_Hf": 0.48}, "Lu": {"effective_coordination_number": 5.42, "oxygen_bond_angstrom": 2.211, "share_of_its_oxygens_on_Si": 0.53, "share_of_its_oxygens_on_Hf": 0.47}}, "Si_O_Si_bridges": 37, "oxygens_on_one_Si": 22, "O_O_bonds": 0}, "structure_from_the_learned_potentials": {"cell_angstrom": [10.5, 10.5, 30.0], "elements": "O Si O Si O O O Si O O Si Si O O Si Si O Si O Si O O O O O O Si O O Si Si O Si O O O O O O O O O Si O Si Si Si Si O O O O O O O O Si Si O O O O Si Si O O Si O O O O Si O O Hf O Hf O O O O O O O Hf Hf O Hf O O O O O O O O O O O Hf O Hf O O O Hf Hf O Hf O Hf O O O O Hf O O O O O Hf Hf Hf O Hf O Hf O O O O O Hf Hf O Hf Hf Hf O Hf O Hf O Lu O La O La O O Lu O O O O La O O Lu La O Lu O", "tags": "10011010111001110001011000111001110010000001100101111000100010110011111012112111111111122212211122222221211122212221212122211111222121122221112211111111111111111111", "positions_angstrom": [[7.328, 3.169, 12.083], [8.084, 5.656, 6.925], [2.458, 1.23, 8.121], [0.748, 9.573, 12.902], [4.138, 6.342, 10.311], [4.621, 7.228, 5.83], [2.485, 2.744, 10.199], [8.967, 0.831, 7.509], [3.659, 6.843, 12.893], [5.034, 9.086, 13.317], [3.109, 3.314, 11.605], [7.81, 8.662, 7.126], [7.625, 8.585, 8.76], [4.73, 1.168, 16.608], [3.051, 6.263, 11.562], [7.836, 8.474, 10.328], [8.011, 5.58, 8.553], [2.859, 3.557, 6.092], [8.404, 7.239, 6.598], [6.437, 8.399, 12.963], [5.014, 1.647, 7.568], [6.546, 8.753, 11.309], [0.08, 0.201, 13.905], [6.356, 9.006, 6.494], [0.539, 3.223, 8.29], [4.599, 8.04, 8.293], [5.971, 2.57, 11.415], [9.192, 4.532, 10.641], [6.432, 6.768, 13.039], [5.016, 5.669, 6.244], [3.93, 6.607, 8.72], [7.76, 8.902, 13.719], [1.238, 7.382, 9.531], [2.441, 4.778, 11.75], [9.648, 1.973, 6.561], [4.716, 5.544, 7.822], [0.712, 10.426, 11.401], [10.43, 6.488, 9.277], [6.643, 5.344, 6.16], [5.637, 10.237, 9.083], [2.336, 6.854, 8.477], [2.965, 3.714, 7.704], [6.07, 1.26, 8.715], [8.318, 6.98, 10.757], [1.199, 5.367, 15.653], [10.417, 3.417, 6.771], [4.815, 8.59, 6.764], [5.814, 5.952, 14.328], [9.85, 0.458, 8.804], [7.206, 5.878, 15.236], [2.336, 9.346, 13.184], [9.007, 9.506, 10.73], [1.823, 7.203, 11.027], [3.967, 4.629, 5.497], [7.546, 1.38, 8.068], [0.984, 8.976, 9.369], [3.287, 0.375, 16.706], [3.644, 0.997, 6.979], [3.87, 9.921, 6.549], [9.304, 4.615, 6.54], [4.706, 3.545, 11.56], [1.226, 3.705, 5.788], [9.012, 5.869, 9.782], [8.838, 3.851, 12.059], [8.76, 9.914, 6.722], [3.258, 1.998, 5.732], [10.402, 10.027, 10.029], [10.1, 5.726, 15.529], [6.115, 2.416, 9.829], [9.76, 2.547, 12.297], [5.106, 4.553, 14.164], [2.073, 2.758, 8.656], [2.046, 6.719, 15.301], [3.236, 9.237, 22.681], [4.874, 4.012, 19.223], [1.487, 0.135, 20.451], [1.484, 8.123, 22.967], [1.676, 7.956, 20.773], [10.188, 4.694, 19.282], [5.026, 6.073, 18.991], [5.003, 6.936, 15.412], [4.996, 7.809, 20.878], [1.45, 2.684, 20.822], [4.941, 2.712, 20.873], [3.284, 1.274, 20.245], [1.642, 9.078, 19.08], [0.29, 2.079, 18.651], [10.235, 0.21, 24.069], [8.483, 4.308, 24.496], [4.982, 4.307, 24.503], [2.839, 0.096, 18.283], [8.486, 1.502, 24.444], [1.486, 9.562, 24.493], [5.016, 0.225, 20.17], [5.194, 4.281, 17.19], [1.599, 4.136, 14.627], [10.234, 9.237, 22.68], [8.483, 9.559, 24.495], [4.984, 6.75, 24.446], [3.236, 5.457, 24.072], [10.231, 1.46, 22.485], [3.236, 0.206, 24.072], [1.481, 6.751, 24.438], [6.93, 7.611, 18.341], [1.48, 1.503, 24.442], [8.418, 3.9, 19.045], [6.151, 6.166, 17.179], [8.431, 0.278, 20.001], [6.734, 0.208, 24.072], [3.237, 3.988, 22.681], [8.482, 2.872, 22.97], [6.444, 2.439, 18.817], [6.73, 3.988, 22.682], [3.236, 1.46, 22.49], [4.985, 9.558, 24.499], [6.754, 1.56, 16.944], [6.729, 6.711, 22.49], [7.878, 10.473, 17.084], [6.732, 9.239, 22.68], [2.852, 7.677, 18.516], [10.234, 6.71, 22.485], [8.483, 8.123, 22.969], [6.733, 5.456, 24.074], [10.291, 1.307, 20.439], [6.883, 4.821, 20.041], [3.313, 8.061, 14.52], [1.682, 4.654, 17.082], [1.443, 3.86, 18.985], [1.487, 4.309, 24.495], [3.235, 6.711, 22.488], [4.988, 1.501, 24.448], [9.693, 2.369, 15.025], [8.486, 6.748, 24.439], [3.315, 6.837, 20.236], [6.666, 6.822, 20.328], [10.235, 3.986, 22.68], [4.984, 8.12, 22.97], [1.486, 2.872, 22.968], [10.235, 5.457, 24.068], [2.18, 1.388, 15.994], [6.649, 1.259, 20.458], [8.57, 2.661, 20.768], [4.983, 2.87, 22.972], [6.733, 1.462, 22.488], [0.864, 2.304, 13.694], [2.975, 4.894, 19.901], [3.735, 3.373, 15.56], [10.426, 9.313, 18.14], [10.275, 0.941, 16.72], [3.311, 9.459, 15.947], [7.82, 5.14, 17.524], [8.432, 9.046, 18.779], [5.801, 1.093, 12.071], [7.026, 2.28, 15.128], [10.44, 8.188, 13.056], [8.25, 7.966, 20.672], [8.158, 1.0, 13.53], [3.324, 2.669, 18.76], [2.782, 2.256, 12.755], [8.51, 4.094, 15.643], [4.407, 9.999, 11.159], [8.525, 2.674, 17.364], [9.047, 6.933, 13.937], [8.897, 4.906, 13.265]]}, "structure_after_r2SCAN": {"cell_angstrom": [10.5, 10.5, 30.0], "elements": "O Si O Si O O O Si O O Si Si O O Si Si O Si O Si O O O O O O Si O O Si Si O Si O O O O O O O O O Si O Si Si Si Si O O O O O O O O Si Si O O O O Si Si O O Si O O O O Si O O Hf O Hf O O O O O O O Hf Hf O Hf O O O O O O O O O O O Hf O Hf O O O Hf Hf O Hf O Hf O O O O Hf O O O O O Hf Hf Hf O Hf O Hf O O O O O Hf Hf O Hf Hf Hf O Hf O Hf O Lu O La O La O O Lu O O O O La O O Lu La O Lu O", "tags": "10011010111001110001011000111001110010000001100101111000100010110011111012112111111111122212211122222221211122212221212122211111222121122221112211111111111111111111", "positions_angstrom": [[7.379, 3.238, 12.018], [8.084, 5.656, 6.925], [2.458, 1.23, 8.121], [0.753, 9.692, 12.854], [4.15, 6.343, 10.302], [4.621, 7.228, 5.83], [2.523, 2.785, 10.187], [8.967, 0.831, 7.509], [3.689, 6.975, 12.858], [5.042, 9.227, 13.288], [3.155, 3.383, 11.583], [7.81, 8.662, 7.126], [7.625, 8.585, 8.76], [4.69, 1.459, 16.515], [3.078, 6.327, 11.561], [7.843, 8.505, 10.324], [8.011, 5.58, 8.553], [2.859, 3.557, 6.092], [8.404, 7.239, 6.598], [6.45, 8.562, 12.92], [5.014, 1.647, 7.568], [6.567, 8.87, 11.279], [0.084, 0.302, 13.869], [6.356, 9.006, 6.494], [0.539, 3.223, 8.29], [4.599, 8.04, 8.293], [6.01, 2.635, 11.406], [9.248, 4.554, 10.608], [6.451, 6.934, 12.962], [5.016, 5.669, 6.244], [3.93, 6.607, 8.72], [7.762, 9.068, 13.686], [1.237, 7.384, 9.53], [2.482, 4.836, 11.756], [9.648, 1.973, 6.561], [4.716, 5.544, 7.822], [0.716, 10.514, 11.354], [10.43, 6.488, 9.277], [6.643, 5.344, 6.16], [5.637, 10.237, 9.083], [2.336, 6.854, 8.477], [2.965, 3.714, 7.704], [6.07, 1.26, 8.715], [8.308, 7.003, 10.761], [1.199, 5.589, 15.556], [10.417, 3.417, 6.771], [4.815, 8.59, 6.764], [5.818, 6.135, 14.249], [9.85, 0.458, 8.804], [7.212, 6.075, 15.145], [2.349, 9.48, 13.102], [9.035, 9.507, 10.716], [1.825, 7.222, 11.021], [3.967, 4.629, 5.497], [7.546, 1.38, 8.068], [0.984, 8.976, 9.369], [3.259, 0.636, 16.555], [3.644, 0.997, 6.979], [3.87, 9.921, 6.549], [9.304, 4.615, 6.54], [4.749, 3.619, 11.522], [1.226, 3.705, 5.788], [9.008, 5.896, 9.78], [8.889, 3.904, 12.035], [8.76, 9.914, 6.722], [3.258, 1.998, 5.732], [10.414, 10.041, 10.016], [10.104, 5.942, 15.422], [6.098, 2.414, 9.822], [9.816, 2.619, 12.313], [5.115, 4.741, 14.077], [2.073, 2.758, 8.656], [2.054, 6.935, 15.221], [3.224, 9.61, 22.586], [4.838, 4.344, 19.136], [1.459, 0.482, 20.342], [1.471, 8.496, 22.872], [1.677, 8.311, 20.687], [10.164, 5.068, 19.204], [5.026, 6.396, 18.925], [5.024, 7.14, 15.327], [4.995, 8.17, 20.779], [1.433, 3.035, 20.735], [4.93, 3.071, 20.782], [3.239, 1.63, 20.169], [1.611, 9.396, 18.99], [0.254, 2.445, 18.594], [10.222, 0.583, 23.975], [8.471, 4.68, 24.401], [4.97, 4.68, 24.408], [2.727, 0.428, 18.108], [8.473, 1.874, 24.35], [1.474, 9.934, 24.399], [4.968, 0.592, 20.059], [5.17, 4.596, 17.116], [1.602, 4.343, 14.554], [10.221, 9.61, 22.586], [8.47, 9.932, 24.401], [4.971, 7.123, 24.351], [3.223, 5.83, 23.977], [10.219, 1.833, 22.39], [3.224, 0.579, 23.978], [1.469, 7.124, 24.344], [6.945, 7.895, 18.236], [1.468, 1.876, 24.347], [8.418, 4.223, 18.957], [6.17, 6.434, 17.094], [8.406, 0.632, 19.877], [6.722, 0.581, 23.977], [3.224, 4.36, 22.586], [8.47, 3.245, 22.875], [6.409, 2.758, 18.722], [6.718, 4.361, 22.587], [3.223, 1.833, 22.395], [4.972, 9.931, 24.404], [6.733, 1.839, 16.874], [6.716, 7.084, 22.395], [7.847, 10.752, 16.952], [6.719, 9.612, 22.585], [2.867, 8.042, 18.428], [10.221, 7.082, 22.391], [8.47, 8.496, 22.875], [6.72, 5.829, 23.979], [10.258, 1.644, 20.37], [6.901, 5.162, 19.942], [3.338, 8.252, 14.46], [1.668, 4.921, 17.0], [1.409, 4.219, 18.926], [1.474, 4.682, 24.401], [3.223, 7.084, 22.393], [4.975, 1.874, 24.353], [9.705, 2.53, 14.991], [8.473, 7.121, 24.345], [3.322, 7.195, 20.143], [6.655, 7.156, 20.246], [10.223, 4.358, 22.586], [4.972, 8.493, 22.876], [1.473, 3.244, 22.873], [10.223, 5.83, 23.974], [2.155, 1.617, 15.779], [6.612, 1.603, 20.371], [8.55, 3.003, 20.682], [4.971, 3.243, 22.878], [6.72, 1.835, 22.393], [0.95, 2.391, 13.743], [2.944, 5.256, 19.804], [3.741, 3.63, 15.509], [10.394, 9.561, 18.037], [10.266, 1.201, 16.736], [3.354, 9.708, 15.825], [7.831, 5.402, 17.408], [8.405, 9.357, 18.689], [5.852, 1.187, 12.112], [7.024, 2.54, 15.066], [10.456, 8.303, 12.975], [8.223, 8.333, 20.586], [8.188, 1.136, 13.559], [3.29, 3.006, 18.675], [2.841, 2.333, 12.739], [8.521, 4.29, 15.554], [4.38, 10.148, 11.18], [8.504, 2.922, 17.31], [9.026, 7.057, 13.813], [8.897, 4.988, 13.216]]}, "run_times": ["melt and quench of 2 cells with the learned potential PET-MAD, 64 runs (164 atoms): 2,017 to 5,329 s each on 4 vCPUs (AMD EPYC, Intel Xeon).", "r²SCAN relaxation, 128 runs (164 atoms): 129 to 757 s each on 16 vCPUs (AMD EPYC, Intel Xeon).", "HSE06 single point, 4 runs (164 atoms): 446 to 732 s each on 16 vCPUs (AMD EPYC, Intel Xeon)."]}